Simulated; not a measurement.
{"formula": "In2F3", "space_group": "C2/m", "property": "Seebeck coefficient against doping and temperature", "of": {"carriers": "holes"}, "method": {"name": "Boltzmann equation at a constant relaxation time, on r²SCAN's bands with spin–orbit coupling", "program": "The DFT code and BoltzTraP2 26.3.1", "known_error": "In our only tests with gaps over 1 eV in r²SCAN, on three oxides and TiCoSb, whose gaps reach 2.2 eV, it fell short of all 14 measured coefficients, typically by a third."}, "notes": ["BoltzTraP2 interpolated the bands from 423 k-points that symmetry leaves distinct, and misses further points near the edges by about 1 meV.", "Each mass is that of one parabolic band with as many holes and the same conductivity or Seebeck coefficient.", "The values without an axis are for grains of all orientations side by side. In so low a symmetry the axes are the conductivity's principal ones, which are found anew at each doping and temperature.", "While one sign of carrier conducts, the coefficient depends on how the relaxation time changes with energy, and not on its length. The second set of values has scattering in proportion to the density of states, which in doped crystals missed measurements by more, nearly always falling short, and sometimes had the wrong sign.", "The highest power factor is sought among the dopings of 10¹⁷ to 10²¹ per cm³ that give the coefficient the carriers' own sign, and leave the Fermi level within 0.5 eV of the gap.", "Doping only moves the Fermi level in the static crystal's bands, which is crude at 10²¹ per cm³. Phonon drag and polarons are left out, and whether the crystal can be so doped or so heated isn't calculated.", "The remaining notes are on the crystal's structure and ground state.", "The gap of a halide in r²SCAN is typically 25 to 35% too narrow, by our tests."], "caution": "Some of these results are doubtful; see the notes after them.", "structure": {"cell": {"a": 15.227, "b": 4.276, "c": 5.999, "beta": 112.8}, "sites": [["In", "4i", 0.0349, 0, 0.2507], ["In", "4i", 0.2676, 0, 0.7979], ["F", "4i", 0.0874, 0, 0.6434], ["F", "4i", 0.1932, 0, 0.377], ["F", "4i", 0.438, 0, 0.6792]], "relaxed_in": "r²SCAN", "starting_structure": "a calculated one from the Alexandria database"}, "values": {"net_doping_per_cm3": [1e+18, 1e+19, 1e+20, 1e+21], "seebeck_coefficient_microvolt_per_K": {"300 K": [527, 331, 150, 36], "600 K": [618, 421, 229, 69], "900 K": [663, 469, 274, 96]}, "seebeck_coefficient_with_scattering_by_density_of_states_microvolt_per_K": {"300 K": [472, 277, 104, 34], "600 K": [568, 370, 184, 60], "900 K": [617, 428, 236, 81]}, "seebeck_coefficient_by_axis_microvolt_per_K": {"best conducting": {"300 K": [525, 329, 149, 33], "600 K": [615, 417, 225, 62], "900 K": [659, 463, 267, 86]}, "second": {"300 K": [534, 338, 159, 48], "600 K": [634, 437, 246, 88], "900 K": [685, 492, 296, 120]}, "third": {"300 K": [529, 332, 145, 22], "600 K": [601, 403, 207, 55], "900 K": [631, 447, 251, 95]}}, "conductivity_over_relaxation_time_1e18_per_ohm_m_s": {"300 K": [0.032, 0.32, 3.1, 24], "600 K": [0.029, 0.29, 2.8, 23], "900 K": [0.027, 0.26, 2.6, 23]}, "conductivity_over_relaxation_time_by_axis_1e18_per_ohm_m_s": {"best conducting": {"300 K": [0.072, 0.71, 6.7, 50], "600 K": [0.063, 0.62, 6.0, 48], "900 K": [0.056, 0.56, 5.5, 45]}, "second": {"300 K": [0.019, 0.19, 1.9, 19], "600 K": [0.019, 0.19, 1.9, 19], "900 K": [0.019, 0.19, 1.9, 20]}, "third": {"300 K": [0.0062, 0.062, 0.6, 2.6], "600 K": [0.0052, 0.052, 0.49, 2.7], "900 K": [0.0044, 0.043, 0.41, 2.8]}}, "undoped_seebeck_coefficient_microvolt_per_K": {"600 K": -187, "900 K": -135}, "undoped_seebeck_coefficient_with_scattering_by_density_of_states_microvolt_per_K": {"600 K": -688, "900 K": -463}, "undoped_seebeck_coefficient_by_axis_microvolt_per_K": {"best conducting": {"600 K": 45, "900 K": 2}, "second": {"600 K": -318, "900 K": -201}, "third": {"600 K": -781, "900 K": -547}}, "undoped_conductivity_over_relaxation_time_1e18_per_ohm_m_s": {"600 K": 2.1e-05, "900 K": 0.0024}, "undoped_conductivity_over_relaxation_time_by_axis_1e18_per_ohm_m_s": {"best conducting": {"600 K": 3.7e-05, "900 K": 0.0042}, "second": {"600 K": 1.5e-05, "900 K": 0.0018}, "third": {"600 K": 1.1e-05, "900 K": 0.0011}}, "undoped_carriers_of_each_sign_per_cm3": {"600 K": 310000000000000.0, "900 K": 3.6e+16}, "fermi_level_below_the_valence_band_top_eV": {"300 K": [-0.09, -0.03, 0.05, 0.24], "600 K": [-0.25, -0.13, 0.01, 0.24], "900 K": [-0.42, -0.24, -0.05, 0.23]}, "conductivity_mass_in_electron_masses": {"300 K": [0.87, 0.87, 0.92, 1.2], "600 K": [0.98, 0.98, 1.0, 1.2], "900 K": [1.1, 1.1, 1.1, 1.3]}, "seebeck_mass_in_electron_masses": {"300 K": [1.3, 1.3, 1.3, 1.2], "600 K": [1.3, 1.3, 1.3, 1.2], "900 K": [1.3, 1.3, 1.3, 1.1]}, "highest_power_factor_over_relaxation_time_1e10_W_per_m_K2_s": {"300 K": 7.0, "600 K": 17, "900 K": 26}, "doping_at_that_power_factor_per_cm3": {"300 K": 1e+20, "600 K": 3e+20, "900 K": 4e+20}, "seebeck_coefficient_at_that_power_factor_microvolt_per_K": {"300 K": 138, "600 K": 153, "900 K": 163}, "gap_of_these_bands_eV": 1.27}, "ground_state": {"method": "r²SCAN", "program": "dft", "energy_above_hull_meV_per_atom": 1, "magnetic_order": "none"}, "notes_on_the_results": {"notes": ["The bands have a gap of 1.27 eV, against a gap of 1.28 eV without spin–orbit coupling.", "Within 0.3 eV of their top, the valence bands have maxima at the zone-boundary point k = (1, 0, 0) (one valley). Here k is in the reciprocal axes of the conventional cell. Valleys with a barrier of under 15 meV between them count as one.", "The undoped values hang on the gap, and the coefficient above all on the assumption that electrons and holes have the same relaxation time. At 600 and 900 K they hold only for a perfect crystal, since a real one's defects can outnumber so few carriers. At 600 K the coefficient can be tens of μV/K off, since the sums count no state over 18 kT from the Fermi level. At 300 K the gap is too wide for the sums to give them."]}, "run_times": {"this_property": ["r²SCAN+SOC single point with band energies, 3 runs (10 atoms, 48 k-points): from 13 s (bands at 70 k-points) to 32 s (bands at 240 k-points) on 16 vCPUs (AMD EPYC), summing to 64 s.", "BoltzTraP2, band interpolation and Boltzmann transport (10 atoms, 3 bands, 423 irreducible k-points): 5 s on 4 vCPUs (Intel Xeon).", "BoltzTraP2, band interpolation and search for valleys (10 atoms, 3 bands, 423 irreducible k-points): 3 s on 4 vCPUs (Intel Xeon).", "Together these used 18 vCPU-minutes."]}}